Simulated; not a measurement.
{"formula": "Cu2InF8", "space_group": "C2/m", "property": "band gap", "method": {"name": "HSE06, without phonons or spin–orbit coupling", "program": "dft", "known_error": "In our tests HSE06 left no gap in two magnets that are measured to have one of about 1 eV or more."}, "notes": ["The calculation keeps the crystal's symmetry, so it could miss a gap that needs orbitals or charges to order, or atoms to pair.", "The remaining notes are on the crystal's structure and ground state.", "Without a U, r²SCAN can turn an insulating oxide or halide with moments into a metal.", "r²SCAN can give a metal moments that are too large, or that the real one lacks, and can choose the wrong order."], "values": {"band_gap_eV": 0.0}, "structure": {"cell": {"a": 9.262, "b": 6.766, "c": 4.258, "beta": 90.99}, "sites": [["Cu", "4i", 0.3833, 0, 0.7499], ["In", "2a", 0, 0, 0], ["F", "4i", 0.1825, 0, 0.7293], ["F", "4i", 0.4093, 0, 0.2489], ["F", "8j", 0.1092, 0.2234, 0.2459]], "relaxed_in": "r²SCAN", "starting_structure": "a calculated one from the Alexandria database"}, "ground_state": {"method": "r²SCAN", "program": "dft", "energy_above_hull_meV_per_atom": 41, "band_gap_eV": 0.0, "magnetic_order": "antiferromagnetic"}, "notes_on_the_results": {"notes": ["The remaining notes are on the crystal's structure and ground state.", "The ground state's Fermi level lies about 0.6 eV below a gap of about 0.6 eV, with 2 holes between them for every 22 atoms."]}, "run_times": {"this_property": ["HSE06 single point with band energies, 2 runs (22 atoms, 60 k-points, bands at 5 k-points, spin-polarised): 79 s to 1.9 min each on 16 vCPUs (AMD EPYC).", "PBEsol+U single point, 2 runs (22 atoms, 12 k-points, spin-polarised): 10 to 13 s each on 4 vCPUs (AMD EPYC).", "PBEsol+U search for the lowest filling of the orbitals (22 atoms, 12 k-points, spin-polarised, light settings): 23 s on 4 vCPUs (AMD EPYC).", "Together these used 55 vCPU-minutes."]}}